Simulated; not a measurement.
{"formula": "Bi2MgTe4", "space_group": "R-3m", "property": "electric field gradients and quadrupole couplings", "method": {"name": "r²SCAN+rVV10", "program": "dft", "known_error": "In our tests on 74 crystals, 83 quadrupole couplings of various elements lay typically 10% from the measured ones, and within 25% four times in five, though small ones can be far off."}, "notes": ["The gradients are for atoms at rest. Vzz is the tensor's principal value of largest size. A coupling is the size of eQVzz/h, for the isotope's tabulated quadrupole moment Q (Stone, IAEA, INDC(NDS)-0833, 2021, and for Bi arXiv:2503.19488). A site's number counts its element's sites in the structure's order. The gradients are calculated with harder PAW data than usual, which can change the gradients at elements other than Bi by about a tenth.", "Spin–orbit coupling is left out, which can move the gradients at and beside Bi and Te. In our tests it moved some heavy elements' by next to nothing, and Bi's in Bi₂Se₃ by over half.", "The remaining notes are on the crystal's structure and ground state.", "The ground state's two gaps alone don't show whether spin–orbit coupling has inverted the bands.", "Without spin–orbit coupling, the gap in r²SCAN+rVV10 of a compound of Pb, Bi or Po can be far wider than the real one, as it is in PbTe and Bi₂Te₃.", "With spin–orbit coupling a gap in r²SCAN+rVV10 is usually too narrow, unless the bands are inverted, so it needn't be nearer the real one than the gap without."], "values": {"sites": {"Bi": {"Vzz_1e21_V_per_m2": 1.81, "asymmetry": 0.0, "Vzz_axis": "along c", "isotope": "209Bi", "quadrupole_coupling_size_MHz": 18.5, "highest_NQR_line_MHz": 3.09}, "Mg": {"Vzz_1e21_V_per_m2": 0.101, "asymmetry": 0.0, "isotope": "25Mg", "quadrupole_coupling_size_MHz": 0.486, "highest_NQR_line_MHz": 0.146}, "Te1": {"Vzz_1e21_V_per_m2": -4.56, "asymmetry": 0.0}, "Te2": {"Vzz_1e21_V_per_m2": 7.66, "asymmetry": 0.0}}}, "structure": {"cell": {"a": 4.337, "c": 42.497}, "sites": [["Bi", "6c", 0, 0, 0.2455], ["Mg", "3a", 0, 0, 0], ["Te", "6c", 0, 0, 0.1282], ["Te", "6c", 0, 0, 0.3714]], "relaxed_in": "r²SCAN+rVV10", "starting_structure": "a calculated one from the Alexandria database"}, "ground_state": {"method": "r²SCAN+rVV10", "program": "dft", "energy_above_hull_meV_per_atom": 12, "magnetic_order": "none"}, "notes_on_the_results": {"notes": ["By Löwdin's projections, Bi's p orbital along the axis of Vzz holds 0.85 electrons, and the two across it 0.86 each on average. These counts move charge from anions to cations, so they compare only between sites with like neighbours, and to about 0.03 electron. In our tests an imbalance of under 0.2 electron followed the gradient poorly."]}, "run_times": {"this_property": ["r²SCAN+rVV10 single point with electric field gradients (7 atoms, 196 k-points, 800 eV cutoff): 39 s on 4 vCPUs (AMD EPYC).", "r²SCAN+rVV10 single point (7 atoms, 196 k-points): 19 s on 4 vCPUs (AMD EPYC).", "Together these used 3.9 vCPU-minutes."]}}